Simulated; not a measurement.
{"formula": "Ba4SrFe5O15", "space_group": "P4/mmm", "property": "relaxed structure and formation energy", "method": {"name": "r²SCAN+U (U = 2.5 eV on Fe)", "program": "dft", "known_error": "On oxides and halides with a U in our tests, it missed measured formation enthalpies by 0.03 eV per atom and volumes by 1% on average. Its competing phases and elements may have used any of our builds. Put on one zero, their energies agreed within 0.13 meV per atom in nine of ten, but about one magnetic run in fifty ended in another state."}, "notes": ["A learned potential took the relaxation's first steps, and DFT finished it. No distortion of lower symmetry was looked for, except any that an order of spins or orbitals brings, so the crystal may be unstable against one.", "The hull is built from a list of measured and predicted phases of these elements, in the same method. Most of those were relaxed by a learned potential and then loosely by DFT, which in a few left the potential's cell as it was.", "The energies of the metals with a U, and of O₂, F₂ and Cl₂, each have a shift that is fitted to measured formation enthalpies.", "The states at the Fermi level are averaged over about 0.1 eV.", "A label such as Ba1 counts that element's sites, in the structure's order.", "The formation energy is relative to bcc Ba, fcc Sr (ferromagnetic in r²SCAN, unlike the real metal; the moments lower that metal by about 8 meV per Sr atom), Fe's fitted energy and O₂'s fitted energy.", "The relaxed crystal is itself among the listed phases, one from the Materials Project.", "r²SCAN+U can choose the wrong magnetic order, or give one to a crystal that really has none."], "caution": "Some of these results are doubtful; see the notes after them.", "structure": {"cell": {"a": 3.94, "c": 19.703}, "sites": [["Ba", "2g", 0, 0, 0.1965], ["Ba", "2g", 0, 0, 0.3992], ["Sr", "1a", 0, 0, 0], ["Fe", "1d", 0.5, 0.5, 0.5], ["Fe", "2h", 0.5, 0.5, 0.0967], ["Fe", "2h", 0.5, 0.5, 0.2983], ["O", "1c", 0.5, 0.5, 0], ["O", "2e", 0, 0.5, 0.5], ["O", "2h", 0.5, 0.5, 0.1944], ["O", "2h", 0.5, 0.5, 0.4003], ["O", "4i", 0, 0.5, 0.094], ["O", "4i", 0, 0.5, 0.2975]], "relaxed_in": "r²SCAN+U (U = 2.5 eV on Fe)", "before_relaxation": {"source": "a calculated one from the Materials Project", "space_group": "P4/mmm", "cell": {"a": 4.012, "c": 20.088}, "sites": [["Ba", "2g", 0, 0, 0.1977], ["Ba", "2g", 0, 0, 0.3999], ["Sr", "1a", 0, 0, 0], ["Fe", "1d", 0.5, 0.5, 0.5], ["Fe", "2h", 0.5, 0.5, 0.0972], ["Fe", "2h", 0.5, 0.5, 0.2993], ["O", "1c", 0.5, 0.5, 0], ["O", "2e", 0, 0.5, 0.5], ["O", "2h", 0.5, 0.5, 0.1958], ["O", "2h", 0.5, 0.5, 0.4002], ["O", "4i", 0, 0.5, 0.0943], ["O", "4i", 0, 0.5, 0.2987]]}}, "values": {"formation_energy_eV_per_atom": -2.174, "energy_above_hull_meV_per_atom": 39, "band_gap_eV": 0.0, "states_at_fermi_level_per_eV_per_atom": 0.16, "unenhanced_sommerfeld_coefficient_mJ_per_K2_per_mol_of_atoms": 0.37, "density_g_per_cm3": 6.28, "volume_Å3_per_atom": 12.24, "magnetic_order": "ferromagnetic", "kind_of_order_is_decided_in_this_method": true, "net_moment_μB_per_formula_unit": 20.0, "dimensions_of_bonding": 3, "is_polar": false, "nearest_neighbours_Å": {"Fe–O": 1.9, "Sr–O": 2.7, "Ba–O": 2.79}, "neighbours": {"Ba1 and Ba2": "12 O at 2.79 to 2.82 Å [BaO₁₂ cuboctahedron]", "Sr": "12 O (8 at 2.70 and 4 at 2.79 Å) [SrO₁₂ cuboctahedron]", "Fe1 and Fe2": "6 O at 1.90 to 1.97 Å [FeO₆ octahedron]", "Fe3": "6 O (4 at 1.97, 1 at 2.01 and 1 at 2.05 Å) [FeO₆ octahedron]", "O1": "2 Fe at 1.90 Å (180° apart) and 4 Sr at 2.79 Å", "O2, O3, O4 and O6": "2 Fe at 1.93 to 2.05 Å (179 to 180° apart) and 4 Ba at 2.79 to 2.81 Å", "O5": "2 Fe at 1.97 Å (177° apart), 2 Sr at 2.70 Å and 2 Ba at 2.82 Å"}, "shortest_distances_of_other_pairs_Å": {"Sr–Fe": 3.37, "Ba–Fe": 3.41, "Fe–Fe": 3.81, "Ba–Sr": 3.87, "Ba–Ba": 3.94, "Sr–Sr": 3.94}, "lowest_mixture_of_other_formulas": [{"formula": "BaFeO3", "space_group": "R3m", "share_of_atoms": 0.8, "formation_energy_eV_per_atom": -2.208}, {"formula": "SrFeO3", "space_group": "Pm-3m", "share_of_atoms": 0.2, "formation_energy_eV_per_atom": -2.236, "structure_is_from": "the Materials Project"}], "energy_above_that_mixture_meV_per_atom": 39}, "notes_on_the_results": {"notes": ["Through its 12 O, Ba1 shares faces with 5 Ba, 1 Sr and 8 Fe, and corners with 8 Ba and 4 Sr. Through its 12 O, Ba2 shares faces with 6 Ba and 8 Fe, and corners with 12 Ba. Through its 12 O, Sr shares faces with 2 Ba, 4 Sr and 8 Fe, and corners with 8 Ba and 4 Sr. Through their 6 O, Fe1 and Fe3 each share faces with 8 Ba, and corners with 6 Fe (Fe–O–Fe 179 to 180°). Through its 6 O, Fe2 shares faces with 4 Ba and 4 Sr, and corners with 6 Fe (Fe–O–Fe 177 to 180°).", "Another structure of this formula, one from the Materials Project in space group I4/mmm, is level with the crystal, and has nearly the same volume.", "The Fe ions lie on a symmetry axis and, by a rough count from the net moment, may have their d level partly filled, and no run started from a Jahn–Teller distortion that alternates from ion to ion. So r²SCAN+U could have missed a gap that needs such a distortion, or an order of the orbitals or charges.", "Occupations of the d shells' natural orbitals, out of 1 for each spin, with U = 2.5 eV on Fe: Fe1, majority 1.00 × 3, 0.89, 0.88 and minority 0.28, 0.27, 0.17 × 3; Fe2, majority 1.00 × 3, 0.89, 0.86 and minority 0.29, 0.27, 0.18 × 2, 0.16; Fe3, majority 1.00 × 3, 0.92, 0.89 and minority 0.27, 0.25, 0.17, 0.16 × 2.", "The electrons with a U may settle in several states, and this is the lowest that a search found in this cell.", "The crystal comes out as a metal with its U, which suits insulators: a U favours moments, and an order of charges or orbitals that would open a gap can be missed."]}, "run_times": {"relaxation_and_ground_state": ["The learned potential PET-OMat, first guess at the structure, which DFT may not use (25 atoms): 9 s on 4 vCPUs (AMD EPYC).", "r²SCAN+U single point, 13 runs (25 atoms, spin-polarised): from 8 s (25 k-points, light settings) to 39 s (32 k-points) on 4 vCPUs (AMD EPYC), summing to 5.1 min.", "r²SCAN+U single point, 33 runs (spin-polarised): from 8 s (25 atoms, 98 k-points, light settings) to 66 s (100 atoms, 32 k-points, light settings) on 16 vCPUs (AMD EPYC), summing to 13 min.", "r²SCAN+U search for the lowest filling of the orbitals, 2 runs (25 atoms, 16 k-points, spin-polarised, light settings): 22 to 32 s each on 4 vCPUs (AMD EPYC).", "r²SCAN+U relaxation, 3 runs (spin-polarised): from 19 s (25 atoms, 128 k-points, 6 steps) to 68 s (50 atoms, 98 k-points, 5 steps) on 16 vCPUs (AMD EPYC), summing to 2.2 min.", "r²SCAN+U single point (25 atoms, 98 k-points, light settings): 43 s on 4 vCPUs (AMD EPYC).", "r²SCAN+U single point with band energies, 3 runs (25 atoms, 324 k-points, spin-polarised): from 30 s (bands at 7 k-points) to 59 s (bands at 96 k-points) on 16 vCPUs (AMD EPYC), summing to 2.0 min.", "Together these used 5.2 vCPU-hours."]}}